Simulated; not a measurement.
{"formula": "BaMg2MnTe4", "space_group": "Cmcm", "property": "relaxed structure and formation energy", "method": {"name": "r²SCAN+rVV10", "program": "dft"}, "notes": ["A learned potential took the relaxation's first steps, and DFT finished it. No distortion of lower symmetry was looked for, except any that an order of spins or orbitals brings, so the crystal may be unstable against one.", "The values with spin–orbit coupling rest on a further run, with no atom moved and the spins started along c. All the others leave it out.", "The hull is built from a list of measured and predicted phases of these elements, in the same method. Most of those were relaxed by a learned potential and then loosely by DFT, which in a few left the potential's cell as it was.", "In our tests the cohesive energies of 22 transition metals missed by 0.4 eV per atom on average, and a compound carries its elements' errors in proportion.", "A label such as Te1 counts that element's sites, in the structure's order.", "Our list of phases has no other structure of this formula, so none was compared.", "Its gap is called direct or indirect in the zone of the magnetic cell, which is twice as large as the crystal's primitive cell and folds its bands.", "Without a U, the gap in r²SCAN+rVV10 of a compound with moments on an open d shell can be several times too narrow.", "With spin–orbit coupling a gap in r²SCAN+rVV10 is usually too narrow, so it needn't be nearer the real one than the gap without.", "r²SCAN+rVV10 can choose the wrong magnetic order, or give one to a crystal that really has none."], "caution": "Some of these results are doubtful; see the notes after them.", "values": {"formation_energy_eV_per_atom": -1.108, "energy_above_hull_meV_per_atom": 84, "cohesive_energy_eV_per_atom": 3.52, "band_gap_eV": 1.5, "gap_is_direct": false, "least_direct_gap_eV": 1.56, "density_g_per_cm3": 5.15, "volume_Å3_per_atom": 30.31, "magnetic_order": "antiferromagnetic", "kind_of_order_is_decided_in_this_method": true, "net_moment_μB_per_formula_unit": 0.0, "formation_energy_with_spin_orbit_eV_per_atom": -1.099, "band_gap_with_spin_orbit_eV": 1.36, "dimensions_of_bonding": 3, "is_polar": false, "nearest_neighbours_Å": {"Mn–Te": 2.65, "Mg–Te": 2.95, "Ba–Te": 3.43}, "neighbours": {"Ba": "8 Te (2 at 3.43, 4 at 3.49 and 2 at 4.18 Å) and 3 Mn (2 at 3.90 and 1 at 4.14 Å) [1 more Te at 4.73 Å]", "Mg": "6 Te at 2.95 to 3.11 Å [MgTe₆ octahedron, angles 81 to 97°]", "Mn": "4 Te (2 at 2.65 and 2 at 2.66 Å) [MnTe₄ tetrahedron]", "Te1": "4 Mg at 2.98 Å and 2 Ba at 4.18 Å", "Te2": "2 Mn at 2.66 Å (111° apart), 2 Mg at 3.11 Å and 2 Ba at 3.43 Å", "Te3": "1 Mn at 2.65 Å, 3 Mg (1 at 2.95 and 2 at 3.09 Å) and 2 Ba at 3.49 Å"}, "shortest_distances_of_other_pairs_Å": {"Mg–Mn": 3.69}, "lowest_mixture_of_other_formulas": [{"formula": "MgTe", "space_group": "P6_3mc", "share_of_atoms": 0.5, "formation_energy_eV_per_atom": -1.029, "structure_is_from": "the Materials Project"}, {"formula": "Ba2MnTe3", "space_group": "Pnma", "share_of_atoms": 0.375, "formation_energy_eV_per_atom": -1.617, "structure_is_from": "the Materials Project"}, {"formula": "MnTe", "space_group": "P4/nmm", "share_of_atoms": 0.125, "formation_energy_eV_per_atom": -0.568, "structure_is_from": "our own calculations"}], "energy_above_that_mixture_meV_per_atom": 84}, "structure": {"cell": {"a": 4.391, "b": 14.716, "c": 15.011}, "sites": [["Ba", "4c", 0, 0.1247, 0.25], ["Mg", "8f", 0, 0.3755, 0.055], ["Mn", "4c", 0, 0.8434, 0.25], ["Te", "4a", 0, 0, 0], ["Te", "4c", 0, 0.446, 0.25], ["Te", "8f", 0, 0.262, 0.6071]], "relaxed_in": "r²SCAN+rVV10", "before_relaxation": {"source": "a calculated one from the Alexandria database", "space_group": "Cmcm", "cell": {"a": 4.435, "b": 14.861, "c": 15.098}, "sites": [["Ba", "4c", 0, 0.1251, 0.25], ["Mg", "8f", 0, 0.3764, 0.057], ["Mn", "4c", 0, 0.8425, 0.25], ["Te", "4a", 0, 0, 0], ["Te", "4c", 0, 0.4459, 0.25], ["Te", "8f", 0, 0.2609, 0.6065]]}}, "notes_on_the_results": {"notes": ["Through its 8 Te, Ba shares faces with 2 Ba, edges with 10 Mg and 3 Mn, and corners with 2 Ba, 4 Mg and 2 Mn. Through its 6 Te, Mg shares edges with 5 Ba, 5 Mg and 2 Mn, and corners with 2 Ba, 3 Mg (Mg–Te–Mg 141 to 180°) and 1 Mn. Through its 4 Te, Mn shares edges with 3 Ba and 4 Mg, and corners with 2 Ba, 2 Mg and 2 Mn (Mn–Te–Mn 111°).", "The formation energy is relative to bcc Ba, hcp Mg, antiferromagnetic δ-Mn (lower in r²SCAN+rVV10 than its usual form) and trigonal Te.", "The MnTe in the mixture lies 12 meV per atom below its usual form, which is in space group P6_3/mmc (COD 1537607).", "Its band edges weren't searched for again with spin–orbit coupling, so its gap with that may be too wide."], "on_the_method": {"known_error": "On compounds with a large volume per atom in our tests, it missed measured formation enthalpies by 0.06 eV per atom and volumes by 1.7% on average. Its competing phases and elements may have used any of our builds. Put on one zero, their energies agreed within 0.13 meV per atom in nine of ten, but about one magnetic run in fifty ended in another state."}}, "run_times": {"relaxation_and_ground_state": ["The learned potential PET-OMat, first guess at the structure, which DFT may not use (16 atoms): 7 s on 4 vCPUs (Intel Xeon).", "r²SCAN+rVV10 single point, 7 runs (spin-polarised): from 17 s (16 atoms, 12 k-points, light settings) to 29 s (32 atoms, 6 k-points, light settings) on 4 vCPUs (AMD EPYC), summing to 2.5 min.", "r²SCAN+rVV10 single point, 5 runs (spin-polarised): from 15 s (32 atoms, 12 k-points, light settings) to 38 s (32 atoms, 48 k-points) on 16 vCPUs (AMD EPYC), summing to 1.7 min.", "r²SCAN+rVV10 relaxation, 2 runs (spin-polarised, 5 steps): 18 s (16 atoms, 24 k-points) and 31 s (32 atoms, 12 k-points) on 16 vCPUs (AMD EPYC).", "r²SCAN+rVV10 single point with band energies, 3 runs (32 atoms, spin-polarised): from 28 s (8 k-points, bands at 13 k-points) to 2.8 min (48 k-points, bands at 49 k-points) on 16 vCPUs, summing to 4.1 min.", "r²SCAN+rVV10+SOC single point with band energies (32 atoms, 8 k-points, bands at 13 k-points): 1.7 min on 16 vCPUs (AMD EPYC).", "Together these used 2.4 vCPU-hours."]}}